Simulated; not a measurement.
{"formula": "Hf4Ti2Al3C3", "space_group": "C2/c", "property": "Bader charges", "method": {"name": "r²SCAN, with Bader's analysis of the density", "program": "our DFT code", "known_error": "In our tests on over 100 crystals, our DFT code's and VASP's mean charges of an element differed by 0.01 e in the median, and by about 0.3 e at most, in perchlorates, where our DFT code's match a calculation with all the electrons."}, "notes": ["A Bader charge is not an oxidation state: in a salt it's usually smaller, and in an alloy it also counts how the atoms share the space.", "Our own script averages the atoms' charges, and gives any maximum of the density on a bond between two like atoms of a non-metal or metalloid to those atoms.", "Electrons between the atoms, as in an electride, count as an atom's unless the density has a maximum there.", "The values leave out spin–orbit coupling."], "structure": {"cell": {"a": 9.6, "b": 5.543, "c": 14.439, "beta": 102.8}, "sites": [["Hf", "8f", 0.1133, 0.0822, 0.0897], ["Hf", "8f", 0.2196, 0.0837, 0.4103], ["Ti", "8f", 0.0574, 0.4162, 0.9207], ["Al", "4e", 0, 0.8851, 0.25], ["Al", "8f", 0.151, 0.4322, 0.2498], ["C", "4c", 0.25, 0.25, 0], ["C", "8f", 0.0817, 0.2548, 0.5]], "relaxed_in": "r²SCAN", "starting_structure": "a calculated one from the Open Quantum Materials Database"}, "values": {"mean_charges_e": {"Hf": 1.56, "Ti": 1.46, "Al": -0.88, "C": -2.19}, "mean_basin_volumes_Å3": {"Hf": 14.1, "Ti": 10.1, "Al": 23.4, "C": 13.5}}, "ground_state": {"method": "r²SCAN", "program": "our DFT code", "energy_above_hull_meV_per_atom": 31, "magnetic_order": "none"}, "run_times": {"this_property": ["Our DFT code, r²SCAN single point with Bader charges (24 atoms, 243 k-points): 55 s on 16 vCPUs (Intel Xeon)."]}}